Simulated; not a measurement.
{"formula": "Rh2Zn5Ga", "space_group": "Pbam", "property": "electric field gradients and quadrupole couplings", "method": {"name": "r²SCAN", "program": "dft", "known_error": "In our tests on 74 crystals, 83 quadrupole couplings of various elements lay typically 10% from the measured ones, and within 25% four times in five, though small ones can be far off."}, "notes": ["The gradients are for atoms at rest. Vzz is the tensor's principal value of largest size. A coupling is the size of eQVzz/h, for the isotope's tabulated quadrupole moment Q (Stone, IAEA, INDC(NDS)-0833, 2021). A site's number counts its element's sites in the structure's order."], "caution": "Some of these results are doubtful; see the notes after them.", "values": {"sites": {"Rh": {"Vzz_1e21_V_per_m2": 2.14, "asymmetry": 0.57}, "Zn1": {"Vzz_1e21_V_per_m2": 4.01, "asymmetry": 0.24, "isotope": "67Zn", "quadrupole_coupling_size_MHz": 11.8, "highest_NQR_line_MHz": 3.51}, "Zn2": {"Vzz_1e21_V_per_m2": 3.21, "asymmetry": 0.19, "isotope": "67Zn", "quadrupole_coupling_size_MHz": 9.48, "highest_NQR_line_MHz": 2.83}, "Zn3": {"Vzz_1e21_V_per_m2": 1.96, "asymmetry": 0.02, "isotope": "67Zn", "quadrupole_coupling_size_MHz": 5.77, "highest_NQR_line_MHz": 1.73}, "Ga": {"Vzz_1e21_V_per_m2": 8.94, "asymmetry": 0.7, "Vzz_axis": "at 89° to its shortest bond (to Rh)", "isotope": "69Ga", "quadrupole_coupling_size_MHz": 37.0, "highest_NQR_line_MHz": 19.9}}}, "structure": {"cell": {"a": 5.329, "b": 10.631, "c": 3.85}, "sites": [["Rh", "4g", 0.2103, 0.3907, 0], ["Zn", "2b", 0, 0, 0.5], ["Zn", "4g", 0.2119, 0.138, 0], ["Zn", "4h", 0.0386, 0.7533, 0.5], ["Ga", "2d", 0, 0.5, 0.5]], "relaxed_in": "r²SCAN", "starting_structure": "a calculated one from the Alexandria database"}, "ground_state": {"method": "r²SCAN", "program": "dft", "energy_above_hull_meV_per_atom": 43, "magnetic_order": "none"}, "notes_on_the_results": {"notes": ["By Löwdin's projections, Ga's p orbital along the axis of Vzz holds 1.04 electrons, and the two across it 0.97 each on average. These counts move charge from anions to cations, so they compare only between sites with like neighbours, and to about 0.03 electron. In our tests an imbalance of under 0.2 electron followed the gradient poorly.", "At Rh, Zn1, Zn2 and Zn3, a coarser mesh of k-points may change the gradient by up to a quarter, or by 0.04 × 10²¹ V/m² where it is small."]}, "run_times": {"this_property": ["r²SCAN single point with electric field gradients, 2 runs (16 atoms): 21 s (840 k-points) and 21 s (420 k-points) on 16 vCPUs (Intel Xeon).", "r²SCAN single point (16 atoms, 420 k-points): 31 s on 16 vCPUs (Intel Xeon).", "Together these used 19 vCPU-minutes."]}}